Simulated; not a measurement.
{"material": "amorphous Zr₅₉Y₃₁Ta₁₀ oxide", "nominal_atomic_percent": {"O": 65.46, "Ta": 3.45, "Y": 10.71, "Zr": 20.38}, "how_its_cells_were_made": "The learned potential PET-MAD-S 1.6 cooled 6 melts of about 99 atoms (starting temperature 3900 to 4400 K) at 90 to 290 K/ps, with its pressure corrected to DFT's, to 45% of their starting temperature, and then to 300 K in a few ps. VASP, in r²SCAN+rVV10 without spin, then relaxed each glass's atoms and volume at 0 K. Springs kept the hot anions from pairing. So fast a quench leaves more disorder than a real glass has, and the composition may really crystallise or unmix.", "cell": "Number 2 of 6. One cell's values scatter about the glass's.", "atoms_in_the_cell": {"O": 65, "Ta": 4, "Y": 10, "Zr": 20}, "structure": {"method": "A learned potential's quench, last relaxed in r²SCAN+rVV10 by our DFT code.", "cubic_cell_side_angstrom": 10.833, "positions_angstrom": {"O": [[4.96, 0.56, 0.06], [0.66, 8.6, 4.18], [10.48, 5.4, 6.94], [0.08, 0.89, 2.22], [1.98, 10.76, 6.71], [3.07, 0.24, 3.99], [8.19, 2.79, 4.72], [3.14, 7.5, 0.87], [5.59, 2.63, 1.51], [4.8, 4.31, 7.14], [10.18, 0.52, 7.34], [6.74, 9.62, 0.68], [3.42, 2.99, 10.02], [0.23, 8.21, 6.99], [8.68, 7.48, 1.47], [3.79, 5.0, 1.44], [5.03, 9.9, 6.23], [2.59, 10.09, 1.15], [7.83, 10.82, 7.99], [6.17, 2.88, 9.63], [2.72, 5.91, 4.07], [6.28, 5.28, 9.24], [7.82, 1.02, 10.33], [10.49, 3.38, 3.67], [0.24, 0.7, 4.76], [2.76, 9.68, 9.54], [2.81, 5.43, 6.82], [8.28, 7.95, 6.38], [8.8, 8.25, 3.94], [3.27, 7.88, 7.33], [2.49, 1.85, 1.2], [8.52, 2.88, 8.31], [1.13, 2.33, 8.2], [3.73, 5.33, 9.41], [10.21, 2.84, 6.36], [7.78, 5.02, 6.34], [8.23, 2.4, 1.95], [5.77, 7.47, 1.56], [5.2, 7.54, 9.28], [0.81, 6.23, 1.89], [8.23, 5.54, 3.86], [2.65, 3.41, 3.67], [1.28, 4.69, 9.04], [8.49, 0.23, 5.06], [5.79, 6.87, 6.69], [5.6, 0.15, 2.93], [5.39, 5.64, 4.05], [10.15, 2.34, 10.27], [6.44, 2.04, 7.07], [8.13, 7.86, 9.19], [3.35, 8.57, 3.45], [5.33, 9.95, 8.84], [8.28, 10.7, 2.47], [6.16, 8.34, 4.05], [0.02, 5.92, 4.34], [5.17, 3.02, 4.33], [0.37, 8.94, 1.62], [0.82, 3.86, 1.15], [2.48, 2.78, 6.15], [0.97, 7.47, 9.97], [6.84, 4.79, 0.93], [10.29, 9.51, 9.79], [0.96, 0.54, 10.36], [9.31, 5.11, 9.62], [3.92, 1.15, 8.34]], "Ta": [[1.16, 9.19, 10.71], [1.04, 1.5, 6.35], [0.64, 2.0, 0.87], [4.39, 6.42, 7.92]], "Y": [[7.22, 6.75, 10.72], [8.21, 3.39, 10.66], [6.79, 8.68, 7.81], [6.79, 3.93, 3.12], [9.89, 9.4, 5.64], [1.47, 6.9, 5.86], [3.99, 1.92, 2.86], [10.02, 7.16, 8.55], [4.64, 8.98, 0.09], [1.98, 5.7, 0.05]], "Zr": [[9.29, 1.41, 3.52], [7.42, 8.79, 2.42], [3.57, 9.95, 7.62], [6.72, 4.04, 7.74], [3.89, 4.38, 5.03], [1.16, 4.61, 3.1], [6.12, 0.97, 8.83], [10.3, 7.41, 2.77], [9.52, 4.51, 5.18], [4.73, 9.81, 4.29], [7.2, 6.81, 5.09], [9.6, 0.46, 9.29], [6.8, 0.8, 1.3], [8.37, 1.57, 6.52], [10.42, 3.88, 8.32], [3.13, 0.94, 10.27], [1.73, 9.93, 3.05], [2.81, 3.63, 8.14], [5.03, 4.16, 10.8], [4.08, 6.74, 2.54]]}}, "density": {"method": "The volume that VASP's r²SCAN+rVV10 gave after the learned potential's quench.", "known_error": "It was 4% from the measured density (root mean square) in 45 oxide glasses and dense films.", "g_per_cm3": 5.85}, "thermal_conductivity": {"method": "Calculated by the harmonic theory of Allen and Feldman, in r²SCAN+rVV10 without spin, by our plane-wave PAW DFT code. That relaxed the cell's atoms again at its volume, to 0.003 eV/Å, and found its force constants by perturbation theory, at 500 eV and Γ. They were interpolated to 4×4×4 wavevectors, with the long-ranged forces of the Born charges. A mode's diffusivity sums its couplings to the others by the heat flux, and we gave that sum's delta function a Gaussian's standard deviation of 1.1 meV, which is four spacings of the lower half of the modes. The modes have Bose–Einstein statistics, and the structure is frozen at every temperature. Anharmonicity, the long free paths of sound waves, any electrons' heat and a film's interfaces are left out.", "known_error": "It usually reads low, and it failed its check on films. For about 55 bulk oxide glasses at room temperature, it gave a median 0.8 of the measured value, and 0.65 to 1.1 for eight in ten. About a quarter of those were measured as diffusivities, which we multiplied by our own heat capacities. For 19 oxide and nitride films the median was 0.8 too, but that range was 0.5 to 1.6, and it predicted the changes between one laboratory's films no better than assuming none. In–Zn and In–Ga–Zn oxides read 0.45 to 0.75, and no oxide of Hf or Zr could be checked. Other temperatures are nearly unchecked, and the cold values can be much lower still, as Si₃N₄'s was at 100 K.", "at_300_k_w_per_m_k": 0.949, "along_x_y_and_z_at_300_k_w_per_m_k": [0.951, 0.953, 0.944], "by_temperature_w_per_m_k": {"100 K": 0.454, "150 K": 0.647, "200 K": 0.785, "250 K": 0.882, "300 K": 0.949, "400 K": 1.03, "500 K": 1.08, "600 K": 1.1}}, "dielectric_response": {"method": "Perturbation theory in r²SCAN+rVV10 by our DFT code, on a shifted 2×2×2 mesh, with the ions' part from the harmonic modes at Γ. One soft mode can dominate that part in a cell.", "known_error": "These weren't themselves checked against measurements. In 356 oxide cells both constants were a median 2% above those of a method in VASP, whose static constant erred by about 25% against measured oxides. That one was 1.6 to 1.8 times too high for five of nine films with much La or Zr, and only 0.4 to 0.6 of the four highest measured constants, those of Nb₂O₅, SrTa₂O₆, LaLuO₃ and a bismuth borate.", "electronic_dielectric_constant": 4.46, "static_dielectric_constant": 22.9, "mean_born_charges_e": {"O": -2.51, "Ta": 5.78, "Y": 3.93, "Zr": 5.02}}, "notes_on_the_results": {"remarks": ["2 of the 6 melts showed Bragg peaks at first, and ended amorphous only when cooled again, faster."]}, "run_times": ["r²SCAN+rVV10 relaxation, perturbation theory with a field and Allen–Feldman sums in our DFT code (99 atoms): 570 s on 16 vCPUs (AMD EPYC)."]}